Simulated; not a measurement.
{"formula": "LaCuNb2O7Cl", "space_group": "Pbam", "property": "orbital make-up of the electronic states", "method": {"name": "r²SCAN+U (U = 3 eV on Cu), with Löwdin's projections of the states", "program": "our DFT code", "known_error": "In our tests on eleven compounds of Cr to Ni, VASP's U, which acts on other orbitals than our DFT code's, gave the d states 1 to 9 points more of the valence edge, in one made the lowest empty state another band's, and moved the d states' centre up by up to 0.4 eV and the anion's p down by up to 0.6 in the five where those were compared, while another choice of orbitals often changes a share by 10 to 60% of itself."}, "notes": ["Our DFT code projects the states on free atoms' orbitals, made orthogonal by Löwdin's method, and our own script averages over energy, so counts and shares are approximate.", "A shell's centre is the mean energy of the middle 80% of its filled states, over all its element's atoms, and its marks are the means around their 10% and 90% points. Its count includes its share of the bonds, so a formally empty shell has one too.", "What a shell has below the lowest energy that is counted, as in the 2s bands of N, O and F, is left out, so its count can be short.", "Energies are from the valence-band top, and states are counted down to −12 eV. A shell may have gaps between its marks, so its centre is a mean and needn't be a level. Weight in a distant band can pull a mark far out, and the centre too.", "The U lowers the filled states of the shell that it acts on and raises the empty ones, so these figures depend on its size.", "The shares of the highest filled and the lowest empty state are means over any states that are degenerate with them. Those within 0.3 eV can differ, since a flatter band nearby can outweigh that state.", "The rest of the states lies in shells that aren't named, such as most elements' outer s, or in no orbital, as between the atoms. Most metals' empty p shells aren't projected on, so their neighbours' counts and shares take in part of that weight.", "The d shell of La is wide enough to take in part of the neighbours' states, so its weight in the filled states can be too high.", "The f shell of La is empty in the free atom, so its count is mixed in from other states, and its weight in the filled states depends much on the projection.", "The remaining notes are on the crystal's structure and ground state.", "In our tests on ten oxides and oxychlorides of divalent Cu, the gap in r²SCAN with a U missed measured ones by 0.4 eV on average, and was from 1.0 too narrow to 0.4 too wide.", "r²SCAN+U can choose the wrong magnetic order, or give one to a crystal that really has none."], "caution": "The crystal's structure or ground state is in some doubt; see the notes after the results.", "values": {"filled_shells": {"La 5d": {"electrons_per_atom": 1.1, "centre_eV": -2.95, "lower_mark_eV": -4.9, "upper_mark_eV": -1.0}, "La 4f": {"electrons_per_atom": 0.2, "centre_eV": -1.9, "lower_mark_eV": -4.1, "upper_mark_eV": -0.7}, "Cu 3d": {"electrons_per_atom": 9.2, "centre_eV": -3.44, "lower_mark_eV": -5.1, "upper_mark_eV": -1.6}, "Nb 4d": {"electrons_per_atom": 2.5, "centre_eV": -4.12, "lower_mark_eV": -5.4, "upper_mark_eV": -1.9}, "O 2p": {"electrons_per_atom": 4.8, "centre_eV": -2.7, "lower_mark_eV": -5.0, "upper_mark_eV": -0.9}, "Cl 3p": {"electrons_per_atom": 5.6, "centre_eV": -1.57, "lower_mark_eV": -3.9, "upper_mark_eV": -0.4}}, "shares_within_0.3_eV_of_the_valence_band_top_percent": {"Cl 3p": 42, "O 2p": 36, "Cu 3d": 16, "Nb 4d": 2, "the rest": 4}, "shares_within_0.3_eV_of_the_conduction_band_bottom_percent": {"Cu 3d": 60, "Cl 3p": 19, "O 2p": 8, "Nb 4d": 3, "the rest": 9}, "shares_of_the_highest_filled_state_percent": {"Cl 3p": 53, "O 2p": 26, "Cu 3d": 18, "Nb 4d": 1, "the rest": 3}, "shares_of_the_lowest_empty_state_percent": {"Cu 3d": 59, "Cl 3p": 22, "O 2p": 5, "Nb 4d": 1, "the rest": 11}, "other_spins_edge_below_the_valence_band_top_eV": 0.29, "other_spins_edge_above_the_conduction_band_bottom_eV": 0.44, "top_and_bottom_have_opposite_spins": true}, "structure": {"cell": {"a": 7.761, "b": 7.775, "c": 11.77}, "sites": [["La", "4g", 0, 0.2398, 0], ["Cu", "4h", 0.2317, 0.494, 0.5], ["Nb", "8i", 0.248, 0.5001, 0.1923], ["O", "4e", 0, 0, 0.179], ["O", "4f", 0, 0.5, 0.1378], ["O", "4g", 0.2105, 1, 0], ["O", "8i", 0.2216, 0.4998, 0.342], ["O", "8i", 0.2499, 0.75, 0.1544], ["Cl", "4h", 0.0739, 0.2317, 0.5]], "relaxed_in": "r²SCAN+U (U = 3 eV on Cu)", "starting_structure": "a calculated one from the Open Quantum Materials Database"}, "ground_state": {"method": "r²SCAN+U", "program": "our DFT code", "energy_above_hull_meV_per_atom": 31, "magnetic_order": "ferromagnetic", "kind_of_order_is_decided_in_this_method": false}, "notes_on_the_results": {"notes": ["The remaining notes are on the crystal's structure and ground state.", "The magnetic order is undecided, since the lowest states are too close to rank with confidence.", "The gap depends on the order: in r²SCAN+U and on the same k-points, another state, with opposed spins and no net moment, has a gap that is 0.11 eV wider.", "The electrons with a U may settle in several states, and this is the lowest that a search found in this cell."]}, "run_times": {"this_property": ["Our DFT code, r²SCAN+U single point with density of states (48 atoms, 48 k-points, 245-point k-mesh for the density of states, spin-polarised): 5.7 min on 16 vCPUs (AMD EPYC)."]}}